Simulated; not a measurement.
{"material": "amorphous Ge₈S₆₅Te₂₇", "nominal_atomic_percent": {"Ge": 8.0, "S": 65.0, "Te": 27.0}, "how_its_cells_were_made": "A learned potential (a NEP) cooled 6 melts of about 100 atoms (starting temperature 1200 K) at 0.7 K/ps, under 0.3 GPa, and another, PET-MAD, annealed them. VASP, in r²SCAN+rVV10 without spin, then relaxed each glass's atoms and volume at 0 K. The melts were cooled under a load, which was chosen to bring six trial glasses near their measured densities. So fast a quench leaves more disorder than a real glass has, and the composition may really crystallise or unmix.", "cell": "Number 6 of 6. One cell's values scatter about the glass's.", "atoms_in_the_cell": {"Ge": 8, "S": 65, "Te": 27}, "structure": {"method": "A learned potential's quench, last relaxed in r²SCAN+rVV10 by our DFT code.", "cubic_cell_side_angstrom": 14.376, "positions_angstrom": {"Ge": [[7.46, 11.55, 1.65], [8.58, 8.94, 3.38], [10.12, 7.94, 6.28], [12.23, 2.32, 2.6], [5.41, 1.66, 4.85], [11.08, 5.05, 4.13], [7.99, 3.81, 5.1], [1.55, 12.36, 10.83]], "S": [[7.31, 11.0, 6.76], [11.45, 6.14, 6.02], [8.24, 4.86, 0.03], [7.32, 14.09, 13.67], [8.75, 11.18, 3.43], [7.36, 0.62, 4.33], [1.17, 10.11, 10.43], [9.63, 7.96, 8.42], [8.58, 12.8, 10.72], [3.52, 13.3, 10.15], [11.19, 9.81, 5.61], [4.77, 1.36, 6.93], [2.42, 0.19, 4.7], [12.7, 3.03, 7.82], [12.06, 13.47, 2.55], [12.5, 5.61, 2.48], [4.34, 8.8, 10.62], [4.42, 12.38, 0.73], [6.48, 2.12, 1.46], [4.4, 13.55, 12.0], [14.06, 12.14, 8.01], [1.35, 3.36, 13.77], [4.56, 8.15, 8.67], [6.4, 5.53, 0.6], [3.87, 0.87, 3.4], [10.97, 10.41, 13.28], [12.44, 3.65, 11.24], [6.73, 8.45, 2.21], [1.28, 6.4, 3.97], [3.78, 0.98, 12.72], [10.85, 0.36, 12.05], [14.27, 1.35, 2.63], [8.12, 7.92, 5.3], [9.59, 7.54, 12.48], [11.93, 3.04, 4.68], [8.59, 1.69, 5.6], [5.44, 4.78, 8.97], [8.99, 4.81, 3.38], [1.31, 12.63, 12.94], [10.84, 0.67, 1.93], [9.2, 3.81, 8.32], [11.91, 4.08, 1.21], [3.15, 5.79, 3.66], [1.62, 10.59, 0.83], [12.31, 14.11, 6.06], [13.66, 10.19, 11.18], [2.41, 7.71, 13.27], [8.07, 4.96, 7.04], [7.12, 9.63, 0.56], [10.32, 8.02, 2.43], [12.17, 13.16, 12.0], [13.78, 14.0, 1.58], [0.62, 7.16, 14.02], [5.86, 3.83, 4.47], [3.66, 10.49, 0.44], [6.91, 2.49, 11.14], [14.34, 13.44, 9.62], [5.4, 7.62, 11.83], [8.62, 12.75, 0.16], [5.56, 12.41, 2.46], [1.36, 4.48, 12.05], [11.9, 12.17, 13.79], [14.25, 13.39, 6.4], [7.84, 1.55, 0.01], [1.15, 9.39, 2.45]], "Te": [[3.69, 13.48, 6.46], [7.01, 10.98, 10.73], [13.29, 6.76, 9.71], [5.69, 11.67, 8.42], [11.64, 0.85, 8.08], [10.27, 12.19, 9.07], [11.6, 8.95, 9.48], [12.25, 2.09, 13.02], [3.52, 5.68, 12.31], [0.57, 7.52, 7.62], [8.64, 5.37, 12.07], [0.36, 5.18, 6.04], [8.87, 12.83, 6.81], [4.69, 7.02, 5.14], [2.44, 3.61, 6.72], [3.33, 5.97, 8.73], [12.28, 9.15, 3.57], [4.63, 3.06, 10.51], [8.04, 1.82, 9.1], [4.93, 3.59, 0.31], [11.9, 6.78, 12.86], [13.16, 9.12, 13.55], [1.24, 0.89, 13.1], [4.48, 9.59, 4.3], [14.27, 3.19, 9.63], [2.55, 10.51, 6.05], [0.47, 10.95, 4.17]]}}, "density": {"method": "The volume that VASP's r²SCAN+rVV10 gave after the learned potential's quench.", "known_error": "It was about 4% under the measured density in 32 chalcogenide glasses and films.", "g_per_cm3": 3.42}, "thermal_conductivity": {"method": "Calculated by the harmonic theory of Allen and Feldman, in r²SCAN+rVV10 without spin, by our plane-wave PAW DFT code. That relaxed the cell's atoms again at its volume, to 0.003 eV/Å, and found its force constants by perturbation theory, at 300 eV and Γ. They were interpolated to 4×4×4 wavevectors, with the long-ranged forces of the Born charges. A mode's diffusivity sums its couplings to the others by the heat flux, and we gave that sum's delta function a Gaussian's standard deviation of 0.48 meV, which is four spacings of the lower half of the modes. The modes have Bose–Einstein statistics, and the structure is frozen at every temperature. Anharmonicity, the long free paths of sound waves, any electrons' heat and a film's interfaces are left out.", "known_error": "It usually reads low, and it failed its check on changes. For about 35 chalcogenide glasses and films at room temperature, it gave a median of about 0.75 of the measured value, and 0.6 to 1.15 for eight in ten. Most bulk selenides read about 0.7, as did Ge₂Sb₂Te₅, the best-measured film, while one laboratory's films and two Te-rich glasses mostly read high. It followed the changes among bulk Ge–Ga–Se glasses, but among like tellurides it did worse than assuming none. Other temperatures are unchecked, and many such glasses soften or crystallise below 600 K.", "at_300_k_w_per_m_k": 0.125, "along_x_y_and_z_at_300_k_w_per_m_k": [0.131, 0.147, 0.0968], "by_temperature_w_per_m_k": {"100 K": 0.114, "150 K": 0.12, "200 K": 0.123, "250 K": 0.124, "300 K": 0.125, "400 K": 0.126, "500 K": 0.126, "600 K": 0.126}}, "dielectric_response": {"method": "Perturbation theory in r²SCAN+rVV10 by our DFT code, on one shifted k-point, with the ions' part from the harmonic modes at Γ. One soft mode can dominate that part in a cell.", "known_error": "These weren't checked against measurements, and defect levels in a quenched cell's gap can inflate them. In 99 chalcogenide cells the electronic constant was a median 6% above that of a method in VASP, and the static one 9%. In this cell, the program warned that the k-points may be too few for this response.", "electronic_dielectric_constant": 7.48, "static_dielectric_constant": 10.5, "mean_born_charges_e": {"Ge": 2.67, "S": -0.7, "Te": 0.89}}, "run_times": ["r²SCAN+rVV10 relaxation, perturbation theory with a field and Allen–Feldman sums in our DFT code (100 atoms): 765 s on 16 vCPUs (AMD EPYC)."]}